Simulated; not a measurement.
{"formula": "Ba2YGaTe5", "space_group": "Cmc2_1", "property": "surface energy and band edges", "of": {"face": "(0 1 0)", "termination": "half a plane of Te, with Te at 0.92 Å beneath it as cut"}, "method": {"name": "r²SCAN+rVV10 on a slab, with HSE06 for the band edges that are marked so", "program": "dft", "known_error": "In our tests on ten faces, ionisation energies were on average 0.4 eV off in HSE06 and 0.8 in r²SCAN, and up to 1.1 and 1.7 too low (MgO), and seven faces' affinities 0.3 and 0.4 eV off on average, and up to 0.9 and 1.2; the surface energy is untested."}, "notes": ["The band edges are the crystal's own, and leave out the face's states in the gap.", "The cut leaves half of one plane on each side, and a face that ends in a whole plane can have very different values.", "The cut breaks 9.5 Ba–Te (3.47 to 3.97 Å) bonds per nm², for the two new faces together.", "The slab is bare and stoichiometric. A learned potential (PET-OMat) chose its cut and starting positions, from which r²SCAN+rVV10 relaxed it, with its middle held. A reconstruction may have been missed.", "The remaining notes are on the crystal's structure and ground state.", "Without spin–orbit coupling, a narrow gap in r²SCAN+rVV10 of a compound of Sb, Te, Hg or Tl can be too wide as well as too narrow.", "With spin–orbit coupling a gap in r²SCAN+rVV10 is usually too narrow, so it needn't be nearer the real one than the gap without."], "structure": {"cell": {"a": 4.467, "b": 20.16, "c": 14.149}, "sites": [["Ba", "4a", 0, 0.1215, 0], ["Ba", "4a", 0, 0.1268, 0.3612], ["Y", "4a", 0, 0.204, 0.6625], ["Ga", "4a", 0, 0.4405, 0.2609], ["Te", "4a", 0, 0.0439, 0.653], ["Te", "4a", 0, 0.2969, 0.0175], ["Te", "4a", 0, 0.3126, 0.3168], ["Te", "4a", 0, 0.3518, 0.6795], ["Te", "4a", 0, 0.4984, 0.9207]], "relaxed_in": "r²SCAN+rVV10", "starting_structure": "a measured one from the Crystallography Open Database", "slab": {"atoms": 54, "thickness_A": 30.2, "surface_cell": {"a": 4.47, "b": 14.15, "gamma": 90.0}}}, "values": {"surface_energy_J_per_m2": 0.46, "ionisation_energy_eV": 5.57, "electron_affinity_eV": 4.87, "ionisation_energy_hse06_eV": 5.77, "electron_affinity_hse06_eV": 4.69, "gap_at_face_eV": 0.11, "filled_surface_states_above_valence_top_eV": 0.59, "tensile_surface_stress_averaged_over_directions_N_per_m": 0.0, "outer_atoms_move_out_from_slab_middle_A": {"Te": 0.0}}, "ground_state": {"method": "r²SCAN+rVV10", "program": "dft", "energy_above_hull_meV_per_atom": 0, "magnetic_order": "none"}, "notes_on_the_results": {"notes": ["The values leave out spin–orbit coupling, which takes the crystal's gap from 0.70 to 0.47 eV, and can move both band edges.", "Another cut of this face gives 0.51 J/m²."]}, "run_times": {"this_property": ["The learned potential PET-OMat, first guess at the structure, which DFT may not use (18 atoms): 10 s on 4 vCPUs (AMD EPYC).", "The learned potential PET-OMat, screening and relaxations of candidate slabs, 4 runs (at most 128 atoms): from 56 s (1 face) to 6.5 min (15 faces) on 16 vCPUs, summing to 10 min.", "r²SCAN+rVV10 relaxation in a fixed cell, 2 runs (36 atoms, 10 k-points, cell with vacuum): 8.0 min (5 steps) and 10 min (6 steps) on 4 vCPUs.", "r²SCAN+rVV10 relaxation in a fixed cell (54 atoms, 10 k-points, cell with vacuum, 6 steps): 2.2 min on 16 vCPUs (AMD EPYC).", "r²SCAN+rVV10 single point, 6 runs: from 76 s (18 atoms, 63 k-points) to 10 min (18 atoms, 390 k-points) on 4 vCPUs (Intel Xeon), summing to 24 min.", "r²SCAN+rVV10 single point, 2 runs (cell with vacuum): 1.8 min (54 atoms, 14 k-points) and 3.1 min (36 atoms, 78 k-points) on 16 vCPUs.", "r²SCAN+rVV10 single point with band energies (54 atoms, 14 k-points, bands at 21 k-points, cell with vacuum): 3.1 min on 16 vCPUs (AMD EPYC).", "r²SCAN+rVV10 single point with band energies (18 atoms, 40 k-points, bands at 1 k-point): 47 s on 4 vCPUs (Intel Xeon 6975P-C).", "HSE06 single point with band energies (18 atoms, 24 k-points, bands at 1 k-point): 47 s on 32 vCPUs (AMD EPYC).", "r²SCAN+rVV10 single point with band energies (18 atoms, 24 k-points, bands at 1 k-point): 28 s on 4 vCPUs (AMD EPYC).", "r²SCAN+rVV10 single point with band energies, 3 runs (cell with vacuum): from 3.1 min (54 atoms, 14 k-points, bands at 21 k-points) to 13 min (144 atoms, 4 k-points, bands at 9 k-points) on 16 vCPUs (AMD EPYC), summing to 29 min.", "r²SCAN+rVV10 single point with band energies (108 atoms, 28 k-points, bands at 17 k-points, cell with vacuum): 15 min on 32 vCPUs (AMD EPYC).", "r²SCAN+rVV10 single point, 21 runs: from 23 s (36 atoms, 8 k-points, cell with vacuum) to 10 min (72 atoms, 42 k-points, cell with vacuum) on 16 vCPUs, summing to 58 min.", "r²SCAN+rVV10 single point, 2 runs (108 atoms, 28 k-points, cell with vacuum): 4.9 to 8.6 min each on 32 vCPUs (AMD EPYC).", "HSE06 single point, 3 runs (cell with vacuum): from 2.4 min (36 atoms, 8 k-points) to 26 min (72 atoms, 6 k-points) on 16 vCPUs (AMD EPYC), summing to 32 min.", "r²SCAN+rVV10 relaxation in a fixed cell, 7 runs (cell with vacuum): from 1.7 min (54 atoms, 10 k-points, 5 steps) to 34 min (144 atoms, 4 k-points, 9 steps) on 16 vCPUs (AMD EPYC), summing to 75 min.", "r²SCAN+rVV10 relaxation in a fixed cell (108 atoms, 15 k-points, cell with vacuum, 7 steps): 8.8 min on 32 vCPUs (AMD EPYC).", "Together these used 80 vCPU-hours.", "These runs were for 8 cuts of its faces together."]}}